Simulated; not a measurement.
{"formula": "Sr2Ag6Al3", "space_group": "R-3c", "property": "electric field gradients and quadrupole couplings", "method": {"name": "r²SCAN", "program": "dft", "known_error": "In our tests on 74 crystals, 83 quadrupole couplings of various elements lay typically 10% from the measured ones, and within 25% four times in five, though small ones can be far off."}, "notes": ["The gradients are for atoms at rest. Vzz is the tensor's principal value of largest size. A coupling is the size of eQVzz/h, for the isotope's tabulated quadrupole moment Q (Stone, IAEA, INDC(NDS)-0833, 2021)."], "caution": "Some of these results are doubtful; see the notes after them.", "structure": {"cell": {"a": 8.517, "c": 22.253}, "sites": [["Sr", "12c", 0, 0, 0.0911], ["Ag", "36f", 0.0182, 0.3716, 0.3482], ["Al", "18e", 0.188, 0, 0.25]], "relaxed_in": "r²SCAN", "starting_structure": "a guess, made by putting other elements into another crystal's structure, and relaxing or resizing it with learned potentials"}, "values": {"sites": {"Sr": {"Vzz_1e21_V_per_m2": 1.98, "asymmetry": 0.0, "isotope": "87Sr", "quadrupole_coupling_size_MHz": 14.6, "highest_NQR_line_MHz": 2.44}, "Ag": {"Vzz_1e21_V_per_m2": 10.3, "asymmetry": 0.72}, "Al": {"Vzz_1e21_V_per_m2": -0.97, "asymmetry": 0.22, "Vzz_axis": "at 49° to its shortest bond (to Ag)", "isotope": "27Al", "quadrupole_coupling_size_MHz": 3.45, "highest_NQR_line_MHz": 1.02}}}, "ground_state": {"method": "r²SCAN", "program": "dft", "energy_above_hull_meV_per_atom": 0, "magnetic_order": "none"}, "notes_on_the_results": {"notes": ["By Löwdin's projections, Al's p orbital along the axis of Vzz holds 0.97 electrons, and the two across it 0.87 each on average. These counts move charge from anions to cations, so they compare only between sites with like neighbours, and to about 0.03 electron. In our tests an imbalance of under 0.2 electron followed the gradient poorly.", "At Sr and Ag, a coarser mesh of k-points may change the gradient by up to a quarter, or by 0.04 × 10²¹ V/m² where it is small."]}, "run_times": {"this_property": ["r²SCAN single point with electric field gradients, 2 runs (22 atoms): 17 s (6×6×6 k-mesh) and 22 s (432 k-points) on 16 vCPUs (Intel Xeon).", "r²SCAN single point (22 atoms, 6×6×6 k-mesh): 27 s on 16 vCPUs (Intel Xeon).", "Together these used 18 vCPU-minutes."]}}